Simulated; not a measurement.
{"formula": "Nd3S4", "space_group": "I-43d", "property": "optical response and colour of a metal", "method": {"name": "r²SCAN", "program": "our DFT code", "known_error": "In our tests on 21 metals, its reflectance near 633 nm missed the measured one by 4 percentage points in the median, but by 19 to 28 in copper, TiN and AuAl₂, and in an earlier test by 38 in VN."}, "notes": ["The spectrum is that of independent particles, without local fields or spin–orbit coupling. The free electrons' damping isn't calculated, but taken as 0.1 eV. The transitions between bands are smeared by 0.1 eV, and their lifetimes, which would smooth peaks and dips, are left out.", "A reflectance is a flat surface's at normal incidence, and the colour is that of its mirror reflection in daylight. They and ε are means over polarisations. The film is free-standing and has that mean ε, and the sunlight is AM1.5G. The sphere is far smaller than the wavelength, and a value for a range is a mean over photon energy. The dip is the lowest clear local minimum from 390 to 750 nm, and its place is only rough.", "The 4f electrons of Nd are held in the core, so every transition from or to them is missing.", "The lowest plasmon is taken as the first energy at which ε₁ rises through zero with an ε₂ under 2, or under 5 if that zero is sharp. The strongest peak of energy loss can lie far higher.", "The remaining notes are on the crystal's structure and ground state.", "Nd is calculated as trivalent, with its 4f electrons held in the core, so their moment and levels are left out. Its PAW file is pslibrary's, regenerated with an added f projector that was set by agreement with VASP."], "caution": "The crystal's structure or ground state is in some doubt; see the notes after the results.", "structure": {"cell": {"a": 8.588}, "sites": [["Nd", "12a", 0.375, 0, 0.25], ["S", "16c", 0.0739, 0.0739, 0.0739]], "relaxed_in": "r²SCAN", "starting_structure": "a calculated one from the Materials Project"}, "values": {"unscreened_plasma_energy_of_free_electrons_eV": 2.52, "lowest_plasmon_eV": 0.91, "interband_onset_eV": null, "width_of_clear_window_above_plasmon_eV": 0.0, "reflectance_percent": {"450 nm": 21, "550 nm": 17, "633 nm": 19, "650 nm": 20}, "permittivity_at_633_nm": {"ε1": 4.0, "ε2": 3.6}, "dip_in_reflectance": {"wavelength_nm": 580, "reflectance_percent": 16}, "interband_ε2": {"0.5 eV": 12, "0.75 eV": 3.0, "1 eV": 4.9, "1.25 eV": 9.3, "1.5 eV": 2.3, "2 eV": 3.2, "3 eV": 0.92, "5 eV": 10}, "colour_CIELAB": {"L*": 48, "a*": 5, "b*": -7, "C*": 8}, "sunlight_absorbed_by_an_opaque_piece_percent": 71, "daylight_through_a_10_nm_film_percent": 76, "absorption_of_a_small_sphere_in_water_um2_per_um3": {"400 to 700 nm": 5.7, "700 to 1350 nm": 12}, "mean_interband_ε2_from_800_to_2500_nm": 5.6}, "ground_state": {"method": "r²SCAN", "program": "our DFT code", "energy_above_hull_meV_per_atom": 39, "magnetic_order_without_4f_moments": "none"}, "notes_on_the_results": {"notes": ["With the transitions between bands, the lowest plasmon lies at 0.91 eV, where the mean ε₁ rises through zero and ε₂, with the free electrons' part, is 3.4. With such a loss a zero counts only if its width is under a fifth of its energy, and this one's width is 0.15 eV, which depends on the assumed damping.", "Up to 8 eV, the mean ε₂ of the transitions between bands has local peaks of 9.3 at 1.2 eV, 3.7 at 1.9 eV, 8.0 at 3.6 eV and 11 at 4.9 eV. It is already over 1 at 0.3 eV, the lowest energy that is looked at, so no onset is given. But it falls under 1 higher up. Counting only energies below 5 eV, it stays there longest from 2.66 eV, and that stretch ends at 3.02 eV. It is over 1 at the plasmon, so no clear window, in which it would stay under 1, opens there.", "Between 0.5 and 5 eV, a small sphere of it in water absorbs with its most prominent peak at 0.84 eV, where its cross-section for each volume is 31 μm² per μm³ and ε is −3.6 + 2.9i. The sphere's plasmon needs ε₁ near −3.5 and a small ε₂.", "The remaining notes are on the crystal's structure and ground state.", "Learned potentials relaxed some other structures of this formula and put them higher, and DFT didn't calculate them, so one may still be lower."]}, "run_times": {"this_property": ["Our DFT code, r²SCAN single point with independent-particle optics (14 atoms, 6×6×6 k-mesh, 119 empty bands): 21 min on 4 vCPUs (AMD EPYC)."]}}